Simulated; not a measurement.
{"formula": "Cs2CaIBr3", "space_group": "Immm", "property": "refractive index and optical absorption", "method": {"name": "r²SCAN+rVV10 by independent particles, moved to HSE06's gap, without excitons, local fields, phonons or spin–orbit coupling", "program": "dft", "known_error": "In our tests on 54 crystals with direct gaps over 1.2 eV, it missed the refractive index measured below the gap by 3% on average, while Abbe numbers were about a quarter too high, and absorption near the edge was often only half the measured."}, "notes": ["If p, d or f levels of I form a band edge, spin–orbit coupling mixes them, which can shrink the spread between polarisations.", "The onsets rest on HSE06's gap, which is too narrow in such halides, and leave out excitons, which lower a real edge and so take back part of that error. In our tests on five, that gap lay from 1.5 eV under the measured edge of absorption to 0.3 above it.", "The remaining notes are on the crystal's structure and ground state.", "The gap of a halide in r²SCAN+rVV10 is typically 25 to 35% too narrow, by our tests.", "With spin–orbit coupling a gap in r²SCAN+rVV10 is usually too narrow, so it needn't be nearer the real one than the gap without."], "caution": "Some of these results are doubtful; see the notes after them.", "structure": {"cell": {"a": 5.645, "b": 6.011, "c": 18.017}, "sites": [["Cs", "4i", 0, 0, 0.355], ["Ca", "2a", 0, 0, 0], ["I", "2d", 0.5, 0, 0.5], ["Br", "2b", 0, 0.5, 0.5], ["Br", "4i", 0, 0, 0.1595]], "relaxed_in": "r²SCAN+rVV10", "starting_structure": "a calculated one from the Alexandria database"}, "values": {"refractive_index_at_long_wavelengths": 1.7, "electronic_permittivity": 2.89, "refractive_index_at_589_nm": 1.73, "refractive_index_at_589_nm_by_polarisation": {"along a": 1.72, "along b": 1.74, "along c": 1.73}, "birefringence_at_long_wavelengths": 0.013, "birefringence_at_589_nm": 0.016, "abbe_number": 32, "onset_of_direct_absorption_at_1_per_μm_eV": 5.47, "onset_above_band_gap_eV": 0.21, "onset_of_direct_absorption_at_10_per_μm_eV": 5.99, "direct_absorption_at_589_nm_per_μm": 0, "efficiency_of_an_ideal_solar_cell_0.5_μm_thick_by_direct_absorption_percent": 0.0}, "ground_state": {"method": "r²SCAN+rVV10", "program": "dft", "energy_above_hull_meV_per_atom": 63, "magnetic_order": "none"}, "notes_on_the_results": {"notes": ["Every transition is moved up by 0.59 eV, which makes the least direct gap 5.39 eV, as in HSE06. The band gap in HSE06 is 5.27 eV, and without phonons nothing is absorbed between the two.", "The transition across r²SCAN+rVV10's least direct gap, at Γ, is allowed: its Kane energy 2|p|²/m is 1.81 eV, as a mean over polarisations (0.00 along a, 5.4 along b and 0.00 along c). Another strong transition lies only 0.11 eV higher, and isn't counted.", "Some polarisation reaches 1 per μm at 5.41 eV, and at 5.53 eV all of them do, a spread of 0.12 eV. By axis, it is first reached at 5.53 eV along a, 5.41 eV along b and 5.48 eV along c.", "Up to 12 eV, the mean ε₂, smoothed by 0.1 eV, has peaks of 3.9 at 6.8 eV, 3.7 at 7.9 eV and 3.9 at 9.0 eV.", "Spin–orbit coupling, which is left out, narrows the least direct gap by 0.22 eV, and may move the onsets by as much."]}, "run_times": {"this_property": ["HSE06 single point with band energies (7 atoms, 15 k-points, bands at 5 k-points): 9 s on 16 vCPUs (Intel Xeon).", "r²SCAN+rVV10 single point with independent-particle optics (7 atoms, 64 k-points, 89 bands, k·p interpolation between the k-points): 32 s on 4 vCPUs (AMD EPYC).", "r²SCAN+rVV10 single point with independent-particle optics (7 atoms, 64 k-points, 1 k-point for the optics, 32 empty bands): 17 s on 4 vCPUs (AMD EPYC).", "Together these used 5.7 vCPU-minutes."]}}